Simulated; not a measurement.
{"title": "On SnF₄(001), one Sn atom takes 3 CF₃COO in exchange for the surface's halide", "sort": "ligand exchange", "process": "A model of a step in thermal atomic layer etching. Materials and reagents are varied systematically, so this pair needn't be a known or workable etch.", "surface": "SnF₄(001). The reacting atom is one of the top Sn atoms, chosen for its low coordination. It starts with 6 F as neighbours, of which 2 F are terminal.", "notation": "Each energy is that of its equation's right side less the left, so it's negative where energy is released. What isn't in square brackets is a gas.", "series": [{"series": "On fluorides and fluorinated surfaces, a metal atom takes 3 CF₃COO in exchange for the surface's halide", "what_changes": "the surface", "here": "SnF₄(001)"}, {"series": "On SnF₄(001), one Sn atom takes 3 of an anionic ligand in exchange for the surface's halide", "what_changes": "the ligand", "here": "CF₃COO"}, {"series": "On SnF₄(001), one Sn atom takes one CF₃COO after another", "what_changes": "their number", "here": 3}], "method": {"slab": "The slab was cut from the crystal, at r²SCAN+rVV10's lattice, as a stoichiometric and nonpolar one whose ending the learned potential PET-MAD chose. Both its sides were relaxed in r²SCAN+rVV10 before its lowest atoms were held. For this record DFT relaxed all but the 40 held atoms of the slab's 150 (Sn₃₀F₁₂₀), in a periodic cell of 12.84 by 12.84 Å at 90° (1.65 nm²) that is 30 Å high.", "dft": "Plane-wave PAW DFT in our DFT code, with a cutoff of 570 eV (around which the plane waves fade out), the Γ point alone, Gaussian smearing of 0.02 eV and a dipole correction. Each gas is one molecule in a box, at the same cutoff. Structures were converged on r²SCAN+rVV10's own forces, to 0.03 eV/Å unless a doubt says otherwise, by our optimiser, in which a learned potential only chooses the next point. Each energy is then a single point with a search for lower electronic states, magnetic ones included. The values in HSE06-D3(BJ), rev-vdW-DF2, RPBE and ωB97M-V are such single points on r²SCAN+rVV10's structures, and not those methods' own minima or saddles. RPBE has no dispersion term, so can put a state that dispersion binds, as it does a large adsorbed molecule, far too high.", "search": "Each changed surface was searched with the potential PET-MAD-S 1.6, learned from r²SCAN without spin, with D3(BJ) added, in 432 to 528 relaxations from random starts, short hot dynamics, ligands placed anew and hops of anions. Only forms in which every ligand is whole and bonded to the reacting atom, and no other metal atom has moved by over 1.6 Å, were counted. Those counts include a deeper search, from new starts and with more moves of anions, for the surface with 2 CF₃COO on its Sn atom and 2 F fewer, the surface with 3 CF₃COO on its Sn atom and 3 F fewer and the surface without its Sn atom and 4 F. For the surface with 2 CF₃COO on its Sn atom and 2 F fewer, DFT also relaxed a form that was found from another start. The vacancy was also searched without the limit on moves, which gained 0.1 eV at most. Molecules' shapes and spins were searched with the learned potential OrbMol-v2. DFT relaxed the lowest one or few of each, and its own lowest is given. A lower form may exist.", "crystal": "The bulk crystal is SnF₄ in the space group I4/mmm, relaxed in r²SCAN+rVV10, with a 6×6×7 mesh of k-points."}, "known_errors": ["This sort missed our check against the temperatures at which chlorosilanes and TiCl₄ begin to etch fluoride powders, which tests only an order. Over 17 cases, the energy of an atom's whole removal from one flat face in r²SCAN+rVV10 put 28 of 38 like pairs (74%) in the measured order, where the mark was 75% and chance gives 50%. Those cases rest on seven slabs, and no other ligand or sort of surface was tested.", "A search with twice the effort and another seed led DFT to a form of one of the changed surfaces over 0.1 eV lower in 11 of 46 repeated cases (by up to 1.33 eV). Those repeats were made without any deeper search. On halides, slabs with 1.5 to 2.1 times the atoms changed 12 cases' energies by 0.076 eV on average (2.1% of their mean size), and by at most 0.22. VASP, on the same structures and where it found the same total moments, changed 26 cases' energies by 0.035 eV on average (1.3% of their mean size), and by at most 0.18. A finer k-mesh changed 24 cases' energies by 0.007 eV on average (0.2% of their mean size), and by at most 0.08.", "With two or more ligands on the atom, one search alone can miss a far lower form. ", "Molecules and crystals passed our check of the changes between like cases, against measured or tabulated enthalpies, which include the vibrations that these energies lack. r²SCAN+rVV10's mean errors, with their shares of the enthalpies' mean size, were 0.17 eV (5%) for 19 sublimations of halides, 0.10 eV (9%) for 13 gaseous dimers and adducts, 0.31 eV (33%) for 9 gas reactions that each exchange two to four F for Cl (half of it from InF₃ alone) and 0.33 eV (35%) for 4 reactions that form gaseous acetylacetonates. In the first two groups its values mostly lie above the enthalpies. On r²SCAN+rVV10's structures the four shares were 4, 8, 50 and 52% in HSE06-D3(BJ); 11, 10, 39 and 46% in rev-vdW-DF2; 43, 42, 41 and 53% in RPBE; 4, 5, 35 and 24% in ωB97M-V.", "Energies are electronic ones, extrapolated to no smearing, with no zero-point, thermal or entropy terms and no spin–orbit coupling. They hold for this slab and coverage, and the slab's size wasn't varied for this case.", "These are differences between minima. No barrier was calculated, nor any decomposition of the ligands, and each gas is the one written molecule, though some would condense or form larger ones."], "values": [{"quantity": "energy to take up the last ligand from its acid", "definition": "[the surface with 2 CF₃COO on its Sn atom and 2 F fewer] + CF₃COOH → [the surface with 3 CF₃COO on its Sn atom and 3 F fewer] + HF", "eV": {"r²SCAN+rVV10": 0.25, "HSE06-D3(BJ)": 0.3, "rev-vdW-DF2": -0.07, "ωB97M-V": 0.27}}, {"quantity": "energy for the atom to leave with its ligands", "definition": "[the surface with 3 CF₃COO on its Sn atom and 3 F fewer] → [the surface without its Sn atom and 4 F] + SnF(CF₃COO)₃", "eV": {"r²SCAN+rVV10": 3.47, "HSE06-D3(BJ)": 2.81, "rev-vdW-DF2": 2.64, "RPBE": 0.39, "ωB97M-V": 3.31}, "agreement": "The 4 methods with dispersion agree on the sign, and span 0.83 eV, or 24% of r²SCAN+rVV10's value. RPBE, without dispersion, has the same sign as r²SCAN+rVV10."}, {"quantity": "energy for the atom to leave as its plain halide", "definition": "[the starting surface] → [the surface without its Sn atom and 4 F] + SnF₄", "eV": {"r²SCAN+rVV10": 4.56, "HSE06-D3(BJ)": 4.04, "rev-vdW-DF2": 3.28, "RPBE": 1.47, "ωB97M-V": 4.3}, "agreement": "The 4 methods with dispersion agree on the sign, and span 1.28 eV, or 28% of r²SCAN+rVV10's value. RPBE, without dispersion, has the same sign as r²SCAN+rVV10."}, {"quantity": "energy of the whole removal from this site", "definition": "[the starting surface] + 3 CF₃COOH → [the surface without its Sn atom and 4 F] + SnF(CF₃COO)₃ + 3 HF", "eV": {"r²SCAN+rVV10": 4.18, "HSE06-D3(BJ)": 3.85, "rev-vdW-DF2": 3.05, "RPBE": 1.79, "ωB97M-V": 4.05}, "agreement": "The 4 methods with dispersion agree on the sign, and span 1.13 eV, or 27% of r²SCAN+rVV10's value. RPBE, without dispersion, has the same sign as r²SCAN+rVV10."}, {"quantity": "energy of the whole removal from the bulk crystal", "definition": "[one Sn atom's share of the bulk crystal] + 3 CF₃COOH → SnF(CF₃COO)₃ + 3 HF", "eV": {"r²SCAN+rVV10": 1.75, "HSE06-D3(BJ)": 1.56, "rev-vdW-DF2": 1.24, "RPBE": 0.62, "ωB97M-V": 1.72}, "agreement": "The 4 methods with dispersion agree on the sign, and span 0.51 eV, or 29% of r²SCAN+rVV10's value. RPBE, without dispersion, has the same sign as r²SCAN+rVV10."}], "notes": ["In the search for the surface with 2 CF₃COO on its Sn atom and 2 F fewer, DFT met a form 0.35 eV lower in which a ligand was no longer bonded to the reacting atom. That form was passed over, so the state may be metastable.", "In the search for the surface with 3 CF₃COO on its Sn atom and 3 F fewer, the learned potential met a form 0.37 eV below its own lowest, in which a ligand was no longer bonded to the reacting atom, and which DFT didn't calculate. That form was passed over, so the state may be metastable."], "states": {"about": "All of these are r²SCAN+rVV10's, unless a key names another method. An atom's number is its place in the cell, and a bonded neighbour is any atom within about 1.3 times the sum of the covalent radii. A slab's gap and edges are those of the whole thin slab at its k-points, surface states and underside included, so they aren't the material's own. Where a molecule has no bound empty level, its LUMO is a state of its box. The dipole is the whole cell's, and is positive where its positive end is on top. Numbers differ from state to state. Positions are those of the reacting atom, its ligands and their bonded neighbours, or of the atoms around a vacancy, with the vacuum along +z.", "each": [{"state": "the starting surface", "formula": "Sn₃₀F₁₂₀", "bonded_neighbours_Å": {"Sn13": "F79 1.87, F80 1.89, F78 2.03, F83 2.03, F117 2.03, F92 2.03"}, "bonds_that_tie_it_to_the_surface_Å": {"Sn13": [2.03, 2.03, 2.03, 2.03]}, "bader_charges_e": {"Sn13": 2.87}, "gap_eV": {"r²SCAN+rVV10": 4.47, "HSE06-D3(BJ)": 5.94}, "band_edges_from_the_vacuum_eV": {"r²SCAN+rVV10": {"highest_filled": -11.32, "lowest_empty": -6.85}, "HSE06-D3(BJ)": {"highest_filled": -12.55, "lowest_empty": -6.61}}, "dipole_e_Å": 0.0, "positions_Å": "Sn13 6.42 0.00 15.54; F78 7.06 1.93 15.56; F79 6.42 0.00 17.41; F80 6.42 0.00 13.65; F83 8.35 -0.64 15.56; F92 5.78 -1.93 15.56; F117 4.49 0.64 15.56"}, {"state": "the surface with 2 CF₃COO on its Sn atom and 2 F fewer", "formula": "Sn₃₀C₄O₄F₁₂₄", "other_starts_relaxed_by_dft_lie_higher_by_eV": [0.06, 0.24], "bonded_neighbours_Å": {"Sn13": "F79 1.90, F115 2.03, F82 2.05, F105 2.10, F78 2.17, O162 2.08, O149 2.20"}, "bonds_that_tie_it_to_the_surface_Å": {"Sn13": [2.03, 2.05, 2.1, 2.17]}, "ligands'_bonds_to_metal_atoms_Å": ["CF₃COO: O149–Sn13 2.20, O155–Sn16 2.04", "CF₃COO: O156–Sn4 2.27, O162–Sn13 2.08"], "rise_from_its_starting_place_Å": 0.31, "bader_charges_e": {"Sn13": 2.81, "O149": -1.23, "O155": -1.21, "O156": -1.26, "O162": -1.17, "sum over the ligands": -1.23}, "gap_eV": {"r²SCAN+rVV10": 3.35, "HSE06-D3(BJ)": 4.58}, "dipole_e_Å": 0.59}, {"state": "the surface with 3 CF₃COO on its Sn atom and 3 F fewer", "formula": "Sn₃₀C₆O₆F₁₂₆", "other_starts_relaxed_by_dft_lie_higher_by_eV": [0.02, 0.02, 0.02], "bonded_neighbours_Å": {"Sn13": "O162 2.03, O155 2.14, O161 2.24, O154 2.29, F78 2.14, F89 2.16, F76 2.18, F114 2.31, C156 2.53"}, "bonds_that_tie_it_to_the_surface_Å": {"Sn13": [2.14, 2.16, 2.18, 2.31]}, "ligands'_bonds_to_metal_atoms_Å": ["CF₃COO: O148–Sn10 2.01, O154–Sn13 2.29", "CF₃COO: O155–Sn13 2.14, C156–Sn13 2.53, O161–Sn13 2.24", "CF₃COO: O162–Sn13 2.03"], "rise_from_its_starting_place_Å": 1.15, "bader_charges_e": {"Sn13": 2.68, "O148": -1.19, "O154": -1.23, "O155": -1.18, "O161": -1.18, "O162": -1.18, "O168": -1.19, "sum over the ligands": -1.8}, "gap_eV": {"r²SCAN+rVV10": 1.63, "HSE06-D3(BJ)": 2.78}, "band_edges_from_the_vacuum_eV": {"r²SCAN+rVV10": {"highest_filled": -8.33, "lowest_empty": -6.7}, "HSE06-D3(BJ)": {"highest_filled": -9.28, "lowest_empty": -6.51}}, "dipole_e_Å": 0.14, "positions_Å": "Sn10 7.70 3.62 15.46; Sn13 6.56 0.00 16.69; F76 6.91 1.74 15.42; F78 8.21 -0.54 15.44; F89 5.81 -1.71 15.60; F114 4.64 0.60 15.56; O148 7.97 3.42 17.45; C149 8.36 2.33 18.00; C150 8.91 2.54 19.44; F151 7.85 2.62 20.25; F152 9.67 1.52 19.80; F153 9.60 3.67 19.52; O154 8.32 1.19 17.54; O155 5.68 1.51 17.93; C156 4.89 0.67 18.48; C157 4.12 1.10 19.74; F158 4.94 0.94 20.78; F159 3.77 2.38 19.66; F160 3.04 0.35 19.92; O161 4.83 -0.50 18.04; O162 7.43 -1.54 17.69; C163 7.55 -1.40 18.99; C164 8.09 -2.69 19.65; F165 7.22 -3.69 19.46; F166 9.26 -3.05 19.12; F167 8.26 -2.51 20.95; O168 7.25 -0.43 19.64"}, {"state": "CF₃COOH", "formula": "C₂HO₂F₃", "bonded_neighbours_Å": {"H1": "O2 0.97"}, "bader_charges_e": {"H1": 0.61, "O8": -1.18}}, {"state": "HF", "formula": "HF", "bonded_neighbours_Å": {"H1": "F2 0.92"}, "bader_charges_e": {"H1": 0.72, "F2": -0.72}}, {"state": "the surface without its Sn atom and 4 F", "formula": "Sn₂₉F₁₁₆", "other_starts_relaxed_by_dft_lie_higher_by_eV": [0.0, 0.07, 0.16], "bonded_neighbours_Å": {"F82": "Sn4 1.90", "F78": "Sn21 1.90", "F77": "Sn10 1.86", "F79": "Sn20 1.90", "Sn21": "F113 1.88, F78 1.90, F114 1.92, F123 2.08, F112 2.10, F143 2.13", "Sn15": "F92 1.86, F93 1.88, F102 2.00, F124 2.01, F91 2.04", "Sn10": "F77 1.86, F70 1.88, F67 2.00, F68 2.01, F69 2.04", "Sn20": "F105 1.89, F79 1.90, F111 2.02, F75 2.03, F99 2.04, F110 2.04"}, "gap_eV": {"r²SCAN+rVV10": 3.42, "HSE06-D3(BJ)": 4.88}, "dipole_e_Å": 0.05, "positions_Å": "Sn10 7.72 16.62 15.20; Sn15 5.11 9.08 15.18; Sn20 5.14 15.41 11.73; Sn21 2.71 14.12 15.61; F77 7.22 15.30 16.40; F78 4.50 13.52 15.63; F79 5.30 15.49 13.62; F82 8.34 12.18 15.63"}, {"state": "SnF(CF₃COO)₃", "formula": "SnC₆O₆F₁₀", "bonded_neighbours_Å": {"Sn1": "F2 1.89, O23 2.15, O9 2.16, O10 2.16, O17 2.21, O16 2.24, O3 2.24, C18 2.51, C11 2.53, C4 2.53"}, "bader_charges_e": {"Sn1": 2.58, "F2": -0.7, "O3": -1.19, "O9": -1.19, "O10": -1.19, "O16": -1.19, "O17": -1.18, "O23": -1.19}, "homo_lumo_gap_eV": {"r²SCAN+rVV10": 5.66, "HSE06-D3(BJ)": 6.85}, "positions_Å": "Sn1 10.90 10.89 8.48; F2 10.75 12.49 7.48; O3 8.67 10.76 8.66; C4 8.77 11.24 9.81; C5 7.53 11.45 10.69; F6 6.42 11.35 9.98; F7 7.53 10.52 11.65; F8 7.57 12.65 11.26; O9 9.91 11.53 10.28; O10 12.66 11.38 9.63; C11 13.41 10.98 8.70; C12 14.94 11.01 8.92; F13 15.29 9.88 9.56; F14 15.29 12.05 9.66; F15 15.58 11.06 7.76; O16 12.94 10.52 7.64; O17 10.45 9.31 6.99; C18 10.62 8.47 7.90; C19 10.47 6.96 7.62; F20 9.51 6.47 8.40; F21 10.16 6.74 6.35; F22 11.62 6.34 7.90; O23 10.92 8.82 9.08"}, {"state": "SnF₄", "formula": "SnF₄", "bonded_neighbours_Å": {"Sn1": "F5 1.88, F4 1.88, F2 1.88, F3 1.88"}, "bader_charges_e": {"Sn1": 2.72, "F5": -0.68}}]}, "run_times": ["r²SCAN+rVV10 relaxation in our DFT code, with the learned potential PET-MAD choosing the steps, 19 runs (145 to 168 atoms): 55 to 680 s each on 16 vCPUs (AMD EPYC, AMD EPYC 9755, Intel Xeon).", "r²SCAN+rVV10 single point in our DFT code, with a search for lower electronic states, 19 runs (145 to 168 atoms): 74 to 298 s each on 16 vCPUs (AMD EPYC, AMD EPYC 9755, Intel Xeon, Intel Xeon 6975P-C).", "search for low forms with the learned potential PET-MAD and D3(BJ), 9 runs (145 to 168 atoms): 1,747 to 8,498 s each on 16 vCPUs (AMD EPYC, Intel Xeon).", "search for low forms with the learned potential PET-MAD and D3(BJ) (150 atoms): 3,029 s on 32 vCPUs (AMD EPYC).", "rev-vdW-DF2 single point in our DFT code, with a search for lower electronic states, 5 runs (145 to 168 atoms): 54 to 212 s each on 16 vCPUs (AMD EPYC, Intel Xeon).", "RPBE single point in our DFT code, with a search for lower electronic states, 5 runs (145 to 168 atoms): 41 to 105 s each on 16 vCPUs (AMD EPYC).", "HSE06-D3(BJ) single point in our DFT code, with a search for lower electronic states, 2 runs (145 to 150 atoms): 19 to 20 s each on one H200.", "ωB97M-V single point in our DFT code, with a search for lower electronic states, 2 runs (145 to 150 atoms): 34 to 40 s each on one H200.", "HSE06-D3(BJ) single point in our DFT code, with a search for lower electronic states, 2 runs (162 to 168 atoms): 21 to 23 s each on one H100.", "ωB97M-V single point in our DFT code, with a search for lower electronic states, 2 runs (162 to 168 atoms): 52 to 55 s each on one H100.", "search for a molecule's low forms with the learned potential OrbMol-v2, 4 runs (2 to 23 atoms): 13 to 78 s each on 8 vCPUs (AMD EPYC, Intel Xeon).", "r²SCAN+rVV10 relaxation of a molecule in our DFT code, with the learned potential OrbMol-v2 choosing the steps, 4 runs (2 to 23 atoms): 12 to 82 s each on 16 vCPUs (AMD EPYC, Intel Xeon).", "r²SCAN+rVV10 single point of a molecule in our DFT code, with a search for lower electronic states, 3 runs (2 to 8 atoms): 32 to 38 s each on 8 vCPUs (AMD EPYC).", "rev-vdW-DF2 single point of a molecule in our DFT code, with a search for lower electronic states, 3 runs (2 to 8 atoms): 18 to 27 s each on 8 vCPUs (AMD EPYC).", "RPBE single point of a molecule in our DFT code, with a search for lower electronic states, 3 runs (2 to 8 atoms): 9 to 14 s each on 8 vCPUs (AMD EPYC).", "HSE06-D3(BJ) single point of a molecule in our DFT code, with a search for lower electronic states, 2 runs (5 to 8 atoms): 10 to 15 s each on one H200.", "ωB97M-V single point of a molecule in our DFT code, with a search for lower electronic states, 2 runs (5 to 8 atoms): 13 to 19 s each on one H200.", "HSE06-D3(BJ) single point of a molecule in our DFT code, with a search for lower electronic states (2 atoms): 19 s on 8 vCPUs (AMD EPYC).", "ωB97M-V single point of a molecule in our DFT code, with a search for lower electronic states (2 atoms): 66 s on 8 vCPUs (AMD EPYC).", "r²SCAN+rVV10 single point of a molecule in our DFT code, with a search for lower electronic states (23 atoms): 59 s on 16 vCPUs (AMD EPYC).", "rev-vdW-DF2 single point of a molecule in our DFT code, with a search for lower electronic states (23 atoms): 33 s on 16 vCPUs (AMD EPYC).", "RPBE single point of a molecule in our DFT code, with a search for lower electronic states (23 atoms): 27 s on 16 vCPUs (Intel Xeon).", "HSE06-D3(BJ) single point of a molecule in our DFT code, with a search for lower electronic states (23 atoms): 13 s on one H100.", "ωB97M-V single point of a molecule in our DFT code, with a search for lower electronic states (23 atoms): 26 s on one H100.", "HSE06-D3(BJ) single point in our DFT code, with a search for lower electronic states (145 atoms): 587 s on 16 vCPUs (Intel Xeon 6975P-C).", "ωB97M-V single point in our DFT code, with a search for lower electronic states (145 atoms): 1,337 s on 16 vCPUs (AMD EPYC).", "r²SCAN+rVV10 single point of the bulk crystal in our DFT code, with a search for lower electronic states (5 atoms): 7 s on 16 vCPUs (AMD EPYC).", "rev-vdW-DF2 single point of the bulk crystal in our DFT code, with a search for lower electronic states (5 atoms): 5 s on 16 vCPUs (AMD EPYC).", "RPBE single point of the bulk crystal in our DFT code, with a search for lower electronic states (5 atoms): 6 s on 16 vCPUs (AMD EPYC).", "HSE06-D3(BJ) single point of the bulk crystal in our DFT code, with a search for lower electronic states (5 atoms): 16 s on one H200.", "ωB97M-V single point of the bulk crystal in our DFT code, with a search for lower electronic states (5 atoms): 18 s on one H100."]}